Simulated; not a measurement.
{"formula": "LaCuMgFeO6", "space_group": "Pc", "property": "relaxed structure and formation energy", "method": {"name": "r²SCAN", "program": "dft", "known_error": "On oxides and halides in our tests, it missed measured formation enthalpies by 0.07 eV per atom and volumes by 1% on average. Its competing phases and elements may have used any of our builds. Put on one zero, their energies agreed within 0.13 meV per atom in nine of ten, but about one magnetic run in fifty ended in another state."}, "notes": ["A learned potential took the relaxation's first steps, and DFT finished it. No distortion of lower symmetry was looked for, except any that an order of spins or orbitals brings, so the crystal may be unstable against one.", "The hull is built from a list of measured and predicted phases of these elements, in the same method. Most of those were relaxed by a learned potential and then loosely by DFT, which in a few left the potential's cell as it was.", "In our tests the cohesive energies of 22 transition metals missed by 0.4 eV per atom on average, and a compound carries its elements' errors in proportion.", "A label such as O1 counts that element's sites, in the structure's order.", "Our list of phases has no other structure of this formula, so none was compared.", "r²SCAN binds monovalent Cu in oxides too weakly against divalent Cu and the metal, by about 0.1 eV for each Cu atom in our test against measurement. So it makes Cu₂O unstable against CuO and Cu, though the real one is stable.", "Its gap is called direct or indirect in the zone of the magnetic cell, which is twice as large as the crystal's primitive cell and folds its bands.", "r²SCAN can choose the wrong magnetic order, or give one to a crystal that really has none."], "caution": "Some of these results are doubtful; see the notes after them.", "structure": {"cell": {"a": 5.151, "b": 5.315, "c": 9.368, "beta": 123.4}, "sites": [["La", "2a", 0, 0.2164, 0], ["Cu", "2a", 0.2421, 0.2442, 0.7491], ["Mg", "2a", 0.4528, 0.3064, 0.4957], ["Fe", "2a", 0.7417, 0.2567, 0.2518], ["O", "2a", 0.0365, 0.4899, 0.8118], ["O", "2a", 0.0922, 0.0538, 0.3064], ["O", "2a", 0.4296, 0.4921, 0.1982], ["O", "2a", 0.4907, 0.0386, 0.6898], ["O", "2a", 0.5831, 0.293, 0.0255], ["O", "2a", 0.8261, 0.2369, 0.472]], "relaxed_in": "r²SCAN", "before_relaxation": {"source": "a calculated one from the Alexandria database", "space_group": "Pc", "cell": {"a": 5.208, "b": 5.385, "c": 9.465, "beta": 120.79}, "sites": [["La", "2a", 0, 0.2065, 0], ["Cu", "2a", 0.2441, 0.2465, 0.7504], ["Mg", "2a", 0.4343, 0.3076, 0.4885], ["Fe", "2a", 0.7258, 0.2577, 0.2485], ["O", "2a", 0.0415, 0.4778, 0.813], ["O", "2a", 0.099, 0.046, 0.3029], ["O", "2a", 0.3903, 0.4971, 0.1808], ["O", "2a", 0.4582, 0.0494, 0.6761], ["O", "2a", 0.5805, 0.2959, 0.0216], ["O", "2a", 0.8026, 0.2318, 0.4644]]}}, "values": {"formation_energy_eV_per_atom": -2.089, "energy_above_hull_meV_per_atom": 81, "cohesive_energy_eV_per_atom": 5.21, "band_gap_eV": 0.51, "gap_is_direct": false, "least_direct_gap_eV": 0.56, "density_g_per_cm3": 5.87, "volume_Å3_per_atom": 10.7, "magnetic_order": "antiferromagnetic", "kind_of_order_is_decided_in_this_method": true, "net_moment_μB_per_formula_unit": 0.0, "dimensions_of_bonding": 3, "is_polar": true, "nearest_neighbours_Å": {"Fe–O": 1.81, "Cu–O": 1.91, "Mg–O": 2.09, "La–O": 2.32}, "neighbours": {"La": "10 O at 2.32 to 3.01 Å [2 more O at 3.14 to 3.23 Å]", "Cu": "6 O at 1.91 to 2.28 Å [CuO₆ octahedron, uneven bonds, angles 77 to 100°]", "Mg": "6 O at 2.09 to 2.24 Å [distorted MgO₆ trigonal prism; 1 more O at 2.90 Å]", "Fe": "6 O at 1.81 to 1.92 Å [FeO₆ octahedron, angles 81 to 97°]", "O1 and O3": "1 Fe at 1.87 Å, 1 Cu at 1.91 to 1.96 Å, 1 Mg at 2.16 to 2.24 Å and 1 La at 2.37 to 2.44 Å", "O2 and O4": "1 Fe at 1.91 to 1.92 Å, 1 Cu at 1.96 to 1.98 Å, 1 Mg at 2.18 to 2.23 Å and 2 La at 2.54 to 2.80 Å", "O5 and O6": "1 Fe at 1.81 to 1.86 Å, 1 Cu at 2.20 to 2.28 Å, 1 Mg at 2.09 to 2.20 Å and 2 La (1 at 2.32 to 2.53 and 1 at 2.91 to 3.01 Å)"}, "shortest_distances_of_other_pairs_Å": {"Mg–Fe": 3.07, "Cu–Mg": 3.08, "La–Cu": 3.13, "La–Fe": 3.18, "La–Mg": 3.46, "Cu–Fe": 3.69}, "lowest_mixture_of_other_formulas": [{"formula": "LaFe2O6", "space_group": "P-31m", "share_of_atoms": 0.338, "formation_energy_eV_per_atom": -2.056, "structure_is_from": "our own calculations"}, {"formula": "LaCu2O4", "space_group": "C2/c", "share_of_atoms": 0.321, "formation_energy_eV_per_atom": -1.852, "structure_is_from": "the Materials Project"}, {"formula": "Mg6FeO8", "space_group": "Fm-3m", "share_of_atoms": 0.25, "formation_energy_eV_per_atom": -2.678, "structure_is_by_analogy": true}, {"formula": "La2CuFeO6", "space_group": "P2_1/c", "share_of_atoms": 0.083, "formation_energy_eV_per_atom": -2.553, "structure_is_by_analogy": true}, {"formula": "O2", "space_group": "C2/m", "share_of_atoms": 0.008, "formation_energy_eV_per_atom": -0.028, "structure_is_from": "the Materials Project"}], "energy_above_that_mixture_meV_per_atom": 81}, "notes_on_the_results": {"notes": ["Through its 10 O, La shares faces with 2 Cu, 1 Mg and 2 Fe, edges with 2 Cu, 2 Mg and 2 Fe, and corners with 8 La and 3 Mg. Through its 6 O, Cu shares faces with 2 La, edges with 2 La and 2 Mg, and corners with 2 Mg and 6 Fe. Through its 6 O, Mg shares a face with 1 La, edges with 2 La, 2 Cu and 2 Fe, and corners with 3 La, 2 Cu and 2 Fe. Through its 6 O, Fe shares faces with 2 La, edges with 2 La and 2 Mg, and corners with 6 Cu and 2 Mg.", "The formation energy is relative to double hcp La, fcc Cu, hcp Mg, ferromagnetic bcc Fe and O₂ molecules.", "In rougher runs, whose k-points may differ, another magnetic order lies only 3.5 meV per Cu or Fe atom above the one that is given, and has a gap in r²SCAN that is about 0.3 eV narrower.", "Without a U, the gap in r²SCAN of a compound with moments on an open d shell can be several times too narrow."]}, "run_times": {"relaxation_and_ground_state": ["The learned potential PET-OMat, first guess at the structure, which DFT may not use (20 atoms): 21 s on 4 vCPUs (AMD EPYC).", "r²SCAN single point, 2 runs (20 atoms): 10 s (90 k-points, light settings) and 16 s (48 k-points, spin-polarised) on 4 vCPUs (AMD EPYC).", "r²SCAN single point, 39 runs (spin-polarised): from 8 s (20 atoms, 90 k-points, light settings) to 1.7 min (20 atoms, 192 k-points) on 16 vCPUs, summing to 14 min.", "r²SCAN relaxation, 2 runs (spin-polarised): 78 s (20 atoms, 180 k-points, 9 steps) and 3.0 min (40 atoms, 48 k-points, 7 steps) on 16 vCPUs (Intel Xeon).", "r²SCAN single point with band energies, 3 runs (40 atoms, 96 k-points, spin-polarised): from 30 s (bands at 9 k-points) to 2.8 min (bands at 125 k-points) on 16 vCPUs, summing to 4.3 min.", "Together these used 6.1 vCPU-hours."]}}